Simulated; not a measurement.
{"formula": "BaSrAu2P2", "space_group": "P-3m1", "property": "orbital make-up of the electronic states", "method": {"name": "r²SCAN, with Löwdin's projections of the states", "program": "our DFT code", "known_error": "In our tests on 61 crystals, our DFT code and VASP agreed within 0.05 eV on a centre and 1 point on a share nine times in ten, but another choice of orbitals often changes a share by 10 to 60% of itself, and typically moves a centre by 0.1 eV, or by 0.3 for an early metal's d and 0.7 for a metal's p."}, "notes": ["Our DFT code projects the states on free atoms' orbitals, made orthogonal by Löwdin's method, and our own script averages over energy, so counts and shares are approximate.", "A shell's centre is the mean energy of the middle 80% of its filled states, over all its element's atoms, and its marks are the means around their 10% and 90% points. Its count includes its share of the bonds, so a formally empty shell has one too.", "Energies are from the Fermi level, and states are counted down to −12 eV, or −17 for Ba 5p and P 3p. A shell may have gaps between its marks, so its centre is a mean and needn't be a level. Weight in a distant band can pull a mark far out, and the centre too.", "Densities of states are of both spins, and are converged to about 5%, except beside narrow peaks and in dips. Those at the Fermi level are averaged over about 0.1 eV, so beside a steep edge they take in its tail.", "The rest of the states lies in shells that aren't named, such as most elements' outer s, or in no orbital, as between the atoms. Most metals' empty p shells aren't projected on, so their neighbours' counts and shares take in part of that weight.", "The empty d shells of Ba and Sr are projected on for the shares, and not for the counts.", "The d shells of Ba and Sr are wide enough to take in part of the neighbours' states, so their weight at the Fermi level can be too high.", "These states are calculated without spin–orbit coupling, which would split Au 5d and Ba 5p."], "structure": {"cell": {"a": 4.387, "c": 8.793}, "sites": [["Ba", "1a", 0, 0, 0], ["Sr", "1b", 0, 0, 0.5], ["Au", "2d", "1/3", "2/3", 0.2638], ["P", "2d", "1/3", "2/3", 0.7403]], "relaxed_in": "r²SCAN", "starting_structure": "a calculated one from the Open Quantum Materials Database"}, "values": {"filled_shells": {"Ba 5p": {"electrons_per_atom": 6.0, "centre_eV": -14.18, "lower_mark_eV": -14.4, "upper_mark_eV": -13.3}, "Au 5d": {"electrons_per_atom": 9.7, "centre_eV": -5.43, "lower_mark_eV": -6.5, "upper_mark_eV": -3.8}, "P 3p": {"electrons_per_atom": 4.5, "centre_eV": -3.37, "lower_mark_eV": -6.5, "upper_mark_eV": -1.5}}, "states_at_the_fermi_level_per_eV_per_atom": 0.076, "mean_states_per_eV_per_atom_in_ranges_from_the_fermi_level": {"−1.5 to 0 eV": 0.13, "−0.3 to 0 eV": 0.036, "0 to 0.3 eV": 0.2, "0 to 1.5 eV": 0.44}, "shares_at_the_fermi_level_percent": {"Ba 5d": 44, "P 3p": 17, "Sr 4d": 15, "Au 5d": 6, "the rest": 19}, "states_at_the_fermi_level_per_eV_per_atom_of_its_element": {"Ba 5d": 0.2, "Sr 4d": 0.069, "Au 5d": 0.013, "P 3p": 0.038}}, "ground_state": {"method": "r²SCAN", "program": "our DFT code", "energy_above_hull_meV_per_atom": 1, "magnetic_order": "none"}, "notes_on_the_results": {"notes": ["Within 1.5 eV of the Fermi level the density of states, per eV and atom and averaged over about 0.1 eV, is highest (0.73) at +0.80 eV. It stays above half of that from +0.43 to +1.48 eV. Within 1.5 eV of the Fermi level it is lowest (0.036) at −0.15 eV."]}, "run_times": {"this_property": ["Our DFT code, r²SCAN single point with density of states, 2 runs (6 atoms, 324 k-points, 2,312-point k-mesh for the density of states): 10 to 11 s each on 16 vCPUs (AMD EPYC).", "Of these, the runs added for the analysis of the shells (methods run: r²SCAN) used 2.7 vCPU-minutes.", "Of these, the runs added for the analysis of the Fermi level (methods run: r²SCAN) used 2.9 vCPU-minutes.", "A calculation may also rest on runs that weren't added for it."]}}